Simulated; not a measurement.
{"material": "amorphous B₅₇Si₄₃ at 2.421 g/cm³", "nominal_atomic_percent": {"B": 57.0, "Si": 43.0}, "how_its_cells_were_made": "Learned potentials (NEPs) cooled 6 melts of about 100 atoms (starting temperature 2300 to 2600 K) at 5.1 to 5.8 K/ps, at the stated density. Of several coolings of each, the amorphous one of lowest energy was annealed by the learned potential PET-MAD. The amorphous ones were 6 from NEP89. VASP, in r²SCAN+rVV10 without spin, then relaxed each glass's atoms at 0 K. Springs hindered gas molecules from forming while it was hot. The density is an input. So fast a quench leaves far more dangling bonds than a real film has, and the composition may really crystallise or unmix.", "cell": "Number 4 of 6. One cell's values scatter about the glass's.", "atoms_in_the_cell": {"B": 58, "Si": 44}, "structure": {"method": "A learned potential's quench, last relaxed in r²SCAN+rVV10 by our DFT code.", "cubic_cell_side_angstrom": 10.851, "positions_angstrom": {"B": [[8.2, 6.5, 1.72], [4.99, 9.8, 8.56], [6.71, 6.09, 5.43], [9.0, 7.32, 3.19], [2.83, 8.44, 4.42], [9.03, 7.99, 8.0], [8.23, 1.52, 1.35], [7.09, 4.38, 5.18], [10.69, 8.55, 7.96], [2.43, 1.36, 5.78], [0.51, 8.23, 1.59], [9.97, 8.47, 0.57], [0.85, 3.82, 5.42], [7.82, 0.86, 8.79], [9.95, 9.04, 2.25], [0.07, 6.75, 0.65], [4.37, 5.37, 3.49], [1.49, 1.64, 7.24], [0.49, 0.74, 5.92], [10.6, 1.83, 7.21], [0.77, 2.74, 3.82], [9.47, 5.6, 0.83], [4.16, 9.58, 4.53], [7.42, 2.33, 2.59], [5.23, 0.29, 7.52], [10.63, 1.32, 4.28], [6.88, 10.3, 7.92], [1.53, 1.12, 4.32], [0.77, 3.31, 7.25], [10.47, 6.21, 3.47], [5.48, 2.1, 2.92], [9.17, 5.41, 2.62], [5.2, 1.96, 8.17], [5.01, 0.37, 10.81], [0.94, 6.71, 2.36], [7.79, 0.52, 2.76], [5.45, 1.84, 4.74], [5.5, 5.04, 4.8], [10.79, 7.89, 3.21], [8.51, 8.26, 1.63], [6.45, 9.09, 9.44], [6.69, 1.24, 7.51], [10.82, 5.34, 1.92], [9.6, 1.8, 5.7], [4.33, 0.66, 9.08], [6.41, 10.03, 0.05], [5.19, 1.96, 9.92], [6.79, 1.36, 3.82], [3.87, 8.48, 5.88], [7.7, 10.21, 9.61], [5.0, 9.43, 10.26], [10.07, 2.99, 4.57], [5.57, 3.43, 5.52], [10.09, 3.33, 6.33], [2.27, 2.76, 4.7], [2.35, 3.0, 6.46], [8.84, 7.19, 0.26], [6.71, 2.23, 8.95]], "Si": [[7.67, 3.92, 8.91], [3.29, 9.2, 7.73], [2.72, 10.52, 3.27], [5.02, 6.88, 6.33], [10.52, 9.77, 6.36], [4.1, 3.39, 3.96], [4.2, 3.56, 10.84], [7.4, 1.93, 5.77], [7.04, 1.12, 10.69], [1.62, 7.73, 8.38], [7.6, 7.77, 4.72], [8.44, 3.82, 3.65], [2.48, 2.35, 0.87], [4.18, 0.96, 1.8], [9.99, 6.3, 7.31], [9.82, 0.97, 8.89], [9.69, 9.45, 9.63], [5.78, 8.8, 3.59], [7.05, 9.67, 1.87], [9.65, 0.1, 2.98], [7.69, 7.47, 9.42], [2.35, 0.47, 8.63], [5.4, 3.9, 1.95], [4.9, 7.14, 2.27], [1.33, 0.53, 10.74], [10.07, 1.96, 0.53], [8.16, 9.18, 6.6], [9.49, 4.07, 10.29], [6.37, 5.63, 9.61], [0.4, 5.84, 5.3], [0.7, 3.41, 1.92], [2.0, 9.47, 1.23], [8.46, 4.59, 6.79], [0.25, 4.66, 8.68], [3.8, 8.11, 0.37], [3.53, 5.89, 10.24], [2.76, 6.64, 3.34], [1.29, 6.16, 10.02], [2.34, 7.08, 6.16], [4.26, 0.42, 5.71], [0.83, 8.58, 4.79], [4.47, 5.58, 8.17], [6.44, 5.79, 1.16], [4.26, 3.48, 7.15]]}}, "density": {"method": "It's an input.", "g_per_cm3": 2.42}, "pressure": {"method": "The static pressure at that density, in r²SCAN+rVV10 by our DFT code.", "known_error": "It was within 1.5 GPa of VASP's in 19 films. It depends on the quench, and isn't a prediction of a deposited film's stress.", "gpa": -1.7}, "thermal_conductivity": {"method": "Calculated by the harmonic theory of Allen and Feldman, in r²SCAN+rVV10 without spin, by our plane-wave PAW DFT code. That relaxed the cell's atoms again at its volume, to 0.003 eV/Å, and found its force constants by perturbation theory, at 500 eV and the k-point (¼, ¼, ¼). They were interpolated to 4×4×4 wavevectors. The long-ranged forces of the Born charges are left out in this cell, where the filled and empty levels at that k-point, which may be a defect's, lie within 0.5 eV, and the levels there are smeared by 0.05 eV. A mode's diffusivity sums its couplings to the others by the heat flux, and we gave that sum's delta function a Gaussian's standard deviation of 1.5 meV, which is four spacings of the lower half of the modes. The modes have Bose–Einstein statistics, and the structure is frozen at every temperature. Anharmonicity, the long free paths of sound waves, any electrons' heat and a film's interfaces are left out.", "known_error": "It failed its check, and can read far too low. For 17 films of silicon nitride, silicon and carbon at room temperature, it gave a median 0.7 of the measured value, and 0.4 to 1.0 for eight in ten. It told them apart no better than one constant does. Hydrogenated silicon came out at a third of the measured value, and a bulk diamond-like carbon at under a tenth. Three carbon films read 0.8 to 1.5 at room temperature, and 0.4 to 0.9 at 100 K.", "cautions": ["Some of these results are doubtful; see the notes after them."], "at_300_k_w_per_m_k": 0.792, "along_x_y_and_z_at_300_k_w_per_m_k": [0.823, 0.744, 0.809], "by_temperature_w_per_m_k": {"100 K": 0.397, "150 K": 0.571, "200 K": 0.679, "250 K": 0.748, "300 K": 0.792, "400 K": 0.843, "500 K": 0.87, "600 K": 0.886}, "notes_on_the_results": {"cautions": ["In this cell, halving or doubling the Gaussian changes the value at 100 K by 18%."]}}, "run_times": ["r²SCAN+rVV10 relaxation, perturbation theory and Allen–Feldman sums in our DFT code (102 atoms): 474 s on 16 vCPUs (AMD EPYC)."]}